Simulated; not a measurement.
{"formula": "LaSi2P6", "space_group": "Cmc2_1", "property": "band gap", "method": {"name": "HSE06, without phonons or spin–orbit coupling, but for the values that name the coupling", "program": "dft", "known_error": "In our tests on 150 semiconductors to which it gave 1 to 4 eV, HSE06 missed the measured gap by 0.3 eV on average, and was up to about 1 eV too narrow in ionic ones."}, "notes": ["HSE06's band edges were sought on its k-mesh, at points where the ground state's bands lie at or near their edges, and where its own levels pointed to a narrower gap. So a place that symmetry doesn't fix is usually taken from those bands, and is only rough.", "Coordinates of k are in the reciprocal axes of the conventional cell."], "values": {"band_gap_eV": 1.45, "gap_type": "indirect, but nearly direct", "valence_top_at": "Γ", "conduction_bottom_at": "near k = (0, 0.67, 0)", "least_direct_gap_eV": 1.47, "least_direct_gap_at": "near k = (0, 0.67, 0)", "band_gap_with_spin_orbit_eV": 1.44}, "structure": {"cell": {"a": 10.183, "b": 28.373, "c": 10.474}, "sites": [["La", "4a", 0, 0.0413, 0], ["La", "4a", 0, 0.234, 0.4611], ["La", "4a", 0, 0.31, 0.9804], ["La", "4a", 0, 0.4187, 0.575], ["Si", "8b", 0.1608, 0.0807, 0.3981], ["Si", "8b", 0.1707, 0.4336, 0.2164], ["Si", "8b", 0.1712, 0.1785, 0.1899], ["Si", "8b", 0.1772, 0.1649, 0.8569], ["P", "4a", 0, 0.0429, 0.2981], ["P", "4a", 0, 0.0774, 0.7182], ["P", "4a", 0, 0.1554, 0.7239], ["P", "4a", 0, 0.2267, 0.1732], ["P", "4a", 0, 0.3173, 0.6979], ["P", "4a", 0, 0.3455, 0.3666], ["P", "4a", 0, 0.4257, 0.9362], ["P", "4a", 0, 0.4683, 0.113], ["P", "8b", 0.1537, 0.0478, 0.5964], ["P", "8b", 0.1553, 0.3547, 0.223], ["P", "8b", 0.1604, 0.458, 0.8238], ["P", "8b", 0.1653, 0.2669, 0.6898], ["P", "8b", 0.1995, 0.4707, 0.4014], ["P", "8b", 0.2035, 0.156, 0.3953], ["P", "8b", 0.2053, 0.1233, 0.0386], ["P", "8b", 0.2063, 0.2415, 0.8851]], "relaxed_in": "r²SCAN", "starting_structure": "a calculated one from the Materials Project"}, "ground_state": {"method": "r²SCAN", "program": "dft", "energy_above_hull_meV_per_atom": 0, "band_gap_eV": 1.09, "magnetic_order": "none"}, "notes_on_the_results": {"notes": ["At their nearest, the two edges' k-points lie 0.15 Å⁻¹ apart.", "The gap with spin–orbit coupling is HSE06's, less the 0.01 eV that the coupling takes from the gap in r²SCAN on this structure."]}, "run_times": {"this_property": ["HSE06 single point with band energies (72 atoms, 6 k-points, bands at 6 k-points): 4.4 min on 32 vCPUs (AMD EPYC).", "r²SCAN+SOC single point with band energies (72 atoms, 15 k-points, with a search for the band edges over many further k-points): 16 min on 16 vCPUs (AMD EPYC).", "Together these used 6.6 vCPU-hours.", "Of these, the runs added for a study of the band edges with spin–orbit coupling (methods run: r²SCAN+SOC) used 4.3 vCPU-hours.", "A calculation may also rest on runs that weren't added for it."]}}